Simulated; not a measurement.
{"formula": "BaAgP", "space_group": "I4_1md", "property": "electric field gradients and quadrupole couplings", "method": {"name": "r²SCAN+rVV10", "program": "dft", "known_error": "In our tests on 74 crystals, 83 quadrupole couplings of various elements lay typically 10% from the measured ones, and within 25% four times in five, though small ones can be far off."}, "notes": ["The gradients are for atoms at rest. Vzz is the tensor's principal value of largest size. A coupling is the size of eQVzz/h, for the isotope's tabulated quadrupole moment Q (Stone, IAEA, INDC(NDS)-0833, 2021)."], "caution": "The crystal's structure or ground state is in some doubt; see the notes after the results.", "values": {"sites": {"Ba": {"Vzz_1e21_V_per_m2": -7.0, "asymmetry": 0.52, "Vzz_axis": "at right angles to c", "isotope": "137Ba", "quadrupole_coupling_size_MHz": 39.9, "highest_NQR_line_MHz": 20.8}, "Ag": {"Vzz_1e21_V_per_m2": 24.7, "asymmetry": 0.01}, "P": {"Vzz_1e21_V_per_m2": -5.71, "asymmetry": 0.02}}}, "structure": {"cell": {"a": 4.468, "c": 15.429}, "sites": [["Ba", "4a", 0, 0, 0], ["Ag", "4a", 0, 0, 0.4154], ["P", "4a", 0, 0, 0.5829]], "relaxed_in": "r²SCAN+rVV10", "starting_structure": "a calculated one from the Alexandria database"}, "ground_state": {"method": "r²SCAN+rVV10", "program": "dft", "energy_above_hull_meV_per_atom": 36, "magnetic_order": "none"}, "notes_on_the_results": {"notes": ["The remaining notes are on the crystal's structure and ground state.", "The crystal lies 36 meV per atom above another structure of this formula, a measured one (COD 7209317) in space group P6_3/mmc.", "In r²SCAN+rVV10, a gap as narrow as this crystal's is often half the real one, or less."]}, "run_times": {"this_property": ["r²SCAN+rVV10 single point with electric field gradients (6 atoms, 243 k-points): 12 s on 4 vCPUs (AMD EPYC)."]}}